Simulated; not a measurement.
{"formula": "CaFe4(PO4)4", "space_group": "P-1", "property": "relaxed structure and formation energy", "method": {"name": "r²SCAN+U (U = 2.5 eV on Fe)", "program": "dft", "known_error": "On oxides and halides with a U in our tests, it missed measured formation enthalpies by 0.03 eV per atom and volumes by 1% on average. Its competing phases and elements may have used any of our builds. Put on one zero, their energies agreed within 0.13 meV per atom in nine of ten, but about one magnetic run in fifty ended in another state."}, "notes": ["DFT took every step of the relaxation. No distortion of lower symmetry was looked for, except any that an order of spins or orbitals brings, so the crystal may be unstable against one.", "The hull is built from a list of measured and predicted phases of these elements, in the same method. Most of those were relaxed by a learned potential and then loosely by DFT, which in a few left the potential's cell as it was.", "The energies of the metals with a U, and of O₂, F₂ and Cl₂, each have a shift that is fitted to measured formation enthalpies.", "A label such as Fe1 counts that element's sites, in the structure's order.", "The formation energy is relative to fcc Ca, Fe's fitted energy, black P (measured enthalpies usually start from red P or else from white P, which lies higher) and O₂'s fitted energy.", "Its gap is called direct or indirect in the zone of the magnetic cell, which is twice as large as the crystal's primitive cell and folds its bands.", "In our tests on oxides, the gap in r²SCAN with a U missed measured ones by 0.5 eV on average, and was about as often too wide as too narrow.", "r²SCAN+U can choose the wrong magnetic order, or give one to a crystal that really has none."], "caution": "Some of these results are doubtful; see the notes after them.", "values": {"formation_energy_eV_per_atom": -2.307, "energy_above_hull_meV_per_atom": 71, "band_gap_eV": 1.13, "gap_is_direct": false, "least_direct_gap_eV": 1.15, "density_g_per_cm3": 3.15, "volume_Å3_per_atom": 13.56, "magnetic_order": "antiferromagnetic", "kind_of_order_is_decided_in_this_method": true, "net_moment_μB_per_formula_unit": 0.0, "dimensions_of_bonding": 3, "is_polar": false, "nearest_neighbours_Å": {"P–O": 1.53, "Fe–O": 1.87, "Ca–O": 2.34}, "neighbours": {"Ca": "6 O (4 at 2.34 and 2 at 2.39 Å)", "Fe1": "5 O at 1.87 to 2.24 Å", "Fe2": "5 O at 1.94 to 2.21 Å", "P1 and P2": "4 O at 1.53 to 1.56 Å", "O1 and O6": "1 P at 1.53 to 1.56 Å and 2 Fe at 2.02 to 2.24 Å", "O2, O4 and O8": "1 P at 1.53 to 1.55 Å and 1 Fe at 1.87 to 1.89 Å (P–O–Fe 135 to 163°)", "O3 and O7": "1 P at 1.54 to 1.55 Å, 1 Fe at 1.94 to 2.07 Å (P–O–Fe 135 to 143°) and 1 Ca at 2.34 to 2.39 Å", "O5": "1 P at 1.53 Å, 1 Fe at 2.21 Å and 1 Ca at 2.34 Å"}, "shortest_distances_of_other_pairs_Å": {"Fe–Fe": 3.19, "Ca–Fe": 3.41}, "lowest_mixture_of_other_formulas": [{"formula": "Fe7(PO4)6", "space_group": "P-1", "share_of_atoms": 0.699, "formation_energy_eV_per_atom": -2.199, "structure_is_from": "the Materials Project"}, {"formula": "Ca9Fe(PO4)7", "space_group": "R3c", "share_of_atoms": 0.2, "formation_energy_eV_per_atom": -3.115, "structure_is_from": "the Materials Project"}, {"formula": "Fe3(PO4)2", "space_group": "P2_1/c", "share_of_atoms": 0.101, "formation_energy_eV_per_atom": -2.156, "structure_is_from": "the Materials Project"}], "energy_above_that_mixture_meV_per_atom": 71}, "structure": {"cell": {"a": 5.398, "b": 7.743, "c": 8.493, "alpha": 81.75, "beta": 88.9, "gamma": 74.87}, "sites": [["Ca", "1a", 0, 0, 0], ["Fe", "2i", 0.1346, 0.2783, 0.4708], ["Fe", "2i", 0.4293, 0.3232, 0.9602], ["P", "2i", 0.1369, 0.6473, 0.201], ["P", "2i", 0.295, 0.8596, 0.6846], ["O", "2i", 0.0643, 0.5711, 0.3702], ["O", "2i", 0.0835, 0.757, 0.6845], ["O", "2i", 0.1101, 0.275, 0.9029], ["O", "2i", 0.1873, 0.0559, 0.6081], ["O", "2i", 0.2677, 0.8012, 0.198], ["O", "2i", 0.3292, 0.5018, 0.1247], ["O", "2i", 0.3574, 0.8613, 0.8602], ["O", "2i", 0.4753, 0.2392, 0.4044]], "relaxed_in": "r²SCAN+U (U = 2.5 eV on Fe)", "before_relaxation": {"source": "a calculated one from the Materials Project", "space_group": "P1", "cell": {"a": 5.265, "b": 8.596, "c": 8.853, "alpha": 89.79, "beta": 89.4, "gamma": 73.41}, "sites": [["Ca", "1a", 0, 0, 0], ["Fe", "1a", 0.0258, 0.183, 0.4945], ["Fe", "1a", 0.4264, 0.3255, 0.9833], ["Fe", "1a", 0.5778, 0.6745, 0.0151], ["Fe", "1a", 0.952, 0.804, 0.5032], ["P", "1a", 0.1208, 0.6903, 0.1753], ["P", "1a", 0.3693, 0.8201, 0.6777], ["P", "1a", 0.6068, 0.1661, 0.32], ["P", "1a", 0.8848, 0.3068, 0.8212], ["O", "1a", 0.0131, 0.6622, 0.3327], ["O", "1a", 0.1244, 0.2415, 0.9305], ["O", "1a", 0.16, 0.9711, 0.6043], ["O", "1a", 0.2598, 0.6816, 0.6204], ["O", "1a", 0.2704, 0.8219, 0.1735], ["O", "1a", 0.3206, 0.1805, 0.3695], ["O", "1a", 0.3219, 0.5353, 0.111], ["O", "1a", 0.3563, 0.8373, 0.8511], ["O", "1a", 0.6296, 0.1537, 0.1464], ["O", "1a", 0.6526, 0.8037, 0.622], ["O", "1a", 0.6925, 0.4644, 0.885], ["O", "1a", 0.7116, 0.3044, 0.383], ["O", "1a", 0.7292, 0.1781, 0.8268], ["O", "1a", 0.8132, 0.0143, 0.3927], ["O", "1a", 0.8851, 0.753, 0.0631], ["O", "1a", 0.9885, 0.3285, 0.6608]]}}, "notes_on_the_results": {"notes": ["The crystal's relaxation began in space group P1 with 25 atoms in the primitive cell, and ended within 0.03 Å of the higher symmetry of space group P-1.", "Through its 6 O, Ca shares edges with 2 Fe and 2 P, and corners with 2 Fe and 2 P. Through its 5 O, Fe1 shares an edge with 1 Fe, and corners with 5 P. Through its 5 O, Fe2 shares edges with 1 Ca, 1 Fe and 1 P, and corners with 1 Ca and 3 P. Through its 4 O, P1 shares edges with 1 Ca and 1 Fe, and corners with 4 Fe. Through its 4 O, P2 shares corners with 1 Ca and 4 Fe.", "Started from a learned potential's guess instead, DFT ends with 24 of the 25 atoms over 0.15 Å from the places that are given, by up to 1.30 Å for O, in a cell that is strained by up to 16%, and with other spins. That is 69 meV higher for all 25 atoms together, though on another k-mesh.", "No other structure of this formula was found to lie lower.", "Occupations of the d shells' natural orbitals, out of 1 for each spin, with U = 2.5 eV on Fe: Fe1, majority 1.00, 0.99 × 4 and minority 0.21, 0.20, 0.14, 0.12, 0.10; Fe2, majority 1.00 × 3, 0.99 × 2 and minority 0.99, 0.10, 0.07, 0.05, 0.04.", "The electrons with a U may settle in several states, and this is the lowest that a search found in this cell."]}, "run_times": {"relaxation_and_ground_state": ["The learned potential PET-OMat, first guess at the structure, which DFT may not use (25 atoms): 17 s on 4 vCPUs (Intel Xeon).", "r²SCAN+U single point, 110 runs: from 13 s (25 atoms, 36 k-points, spin-polarised) to 2.4 min (50 atoms, 48 k-points, spin-polarised, light settings) on 16 vCPUs, summing to 90 min.", "r²SCAN+U search for the lowest filling of the orbitals, 3 runs (25 atoms, spin-polarised, light settings): from 1.8 min (8 k-points) to 15 min (6 k-points) on 4 vCPUs (Intel Xeon), summing to 22 min.", "r²SCAN+U search for the lowest filling of the orbitals (50 atoms, 6 k-points, spin-polarised, light settings): 44 s on 16 vCPUs (Intel Xeon).", "r²SCAN+U relaxation, 12 runs (spin-polarised): from 14 s (25 atoms, 30 k-points, 2 steps) to 3.8 min (25 atoms, 24 k-points, 21 steps) on 16 vCPUs, summing to 19 min.", "r²SCAN+U single point with band energies, 2 runs (50 atoms, 56 k-points, spin-polarised): 1.7 min (bands at 29 k-points) and 2.6 min (bands at 71 k-points) on 16 vCPUs (Intel Xeon).", "Together these used 32 vCPU-hours."]}}